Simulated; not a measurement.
{"formula": "Ba2Ag7Ga2", "space_group": "C2/m", "property": "Bader charges", "method": {"name": "r²SCAN, with Bader's analysis of the density", "program": "our DFT code", "known_error": "In our tests on over 100 crystals, our DFT code's and VASP's mean charges of an element differed by 0.01 e in the median, and by about 0.3 e at most, in perchlorates, where our DFT code's match a calculation with all the electrons."}, "notes": ["Sites are numbered by element in the order of the structure's list, and are given only where an element's atoms differ by 0.05 e or more.", "A Bader charge is not an oxidation state: in a salt it's usually smaller, and in an alloy it also counts how the atoms share the space.", "Our own script averages the atoms' charges, and gives any maximum of the density on a bond between two like atoms of a non-metal or metalloid to those atoms.", "Electrons between the atoms, as in an electride, count as an atom's unless the density has a maximum there."], "values": {"mean_charges_e": {"Ba": 1.24, "Ag": -0.33, "Ga": -0.08}, "charges_of_unlike_sites_e": {"Ag1": -0.4, "Ag2": -0.4, "Ag3": -0.28}, "mean_basin_volumes_Å3": {"Ba": 28.1, "Ag": 22.8, "Ga": 20.4}}, "structure": {"cell": {"a": 11.823, "b": 7.777, "c": 6.466, "beta": 120.2}, "sites": [["Ba", "4g", 0, 0.2504, 0], ["Ag", "2c", 0, 0, 0.5], ["Ag", "4i", 0.2399, 0, 0.9479], ["Ag", "8j", 0.1443, 0.3144, 0.6231], ["Ga", "4i", 0.2254, 0, 0.5295]], "relaxed_in": "r²SCAN", "starting_structure": "a calculated one from the Alexandria database"}, "ground_state": {"method": "r²SCAN", "program": "our DFT code", "energy_above_hull_meV_per_atom": 82, "magnetic_order": "none"}, "run_times": {"this_property": ["Our DFT code, r²SCAN single point with Bader charges (11 atoms, 392 k-points): 56 s on 16 vCPUs (Intel Xeon)."]}}